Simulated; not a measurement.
{"series": "Sn on C's site in 3C-SiC, at each charge, as a scatterer of heat", "what_changes": "the charge", "about": "These values are gathered from the members' own records, and the series may have further members that aren't given here. A pair of members is compared in the methods that have both. The methods disagree on it if two put it in opposite orders, each by more than any stated margin, and it's otherwise too close to tell if one is within that margin. Signs are counted likewise. A percentage is null where the mean size is within the margin. Agreement between methods doesn't show that they're right.", "quantities": [{"quantity": "the thermal resistivity that 1e20 defects per cm³ add at 300 K, in m K/kW", "methods_and_checks": ["Each value is from VASP's force constants in that method, our T-matrix for one defect, and phono3py's Boltzmann equation, with our own sum over the three lowest branches. HSE06 and PBEsol take part of their force constants from r²SCAN, so the three aren't independent. Scattering by free carriers is left out, and for dopants that give them the measured added resistivity is typically four times r²SCAN's. For other impurities r²SCAN's is typically off by a factor of 1.6, either way. Both missed our pass mark of 1.5. Defects nearly always lower the conductivity, so the tally of signs says little here."], "members": [{"member": "a charge of +3", "r²SCAN": 4.36, "HSE06": 4.37, "PBEsol": 4.65}, {"member": "a charge of +2", "note": "It's rough in r²SCAN, for a reason that its own record gives.", "r²SCAN": 5.6}, {"member": "a charge of 0", "r²SCAN": 4.2, "HSE06": 4.2, "PBEsol": 4.51}], "agreement": {"all methods": {"on_each_member's_sign": {"agree": 2, "disagree": 0}, "on_each_pair's_order": {"agree": 1, "disagree": 0}}, "HSE06 against r²SCAN": {"on_each_member's_sign": {"agree": 2, "disagree": 0}, "on_each_pair's_order": {"agree": 1, "disagree": 0}, "mean_difference": 0.005, "mean_absolute_difference_as_percent_of_the_mean_size": 0.1, "mean_absolute_difference_in_changes_between_members_as_percent_of_their_mean_size": 6.2}, "PBEsol against r²SCAN": {"on_each_member's_sign": {"agree": 2, "disagree": 0}, "on_each_pair's_order": {"agree": 1, "disagree": 0}, "mean_difference": 0.3, "mean_absolute_difference_as_percent_of_the_mean_size": 7.0, "mean_absolute_difference_in_changes_between_members_as_percent_of_their_mean_size": 12.5}}}, {"quantity": "the fall in the conductivity, as a mean over directions, at 300 K with 1e20 defects per cm³, in per cent", "methods_and_checks": ["Each value is from VASP's force constants in that method, our T-matrix for one defect, and phono3py's Boltzmann equation, with our own sum over the three lowest branches. HSE06 and PBEsol take part of their force constants from r²SCAN, so the three aren't independent. Scattering by free carriers is left out, and for dopants that give them the measured added resistivity is typically four times r²SCAN's. For other impurities r²SCAN's is typically off by a factor of 1.6, either way. Both missed our pass mark of 1.5. Defects nearly always lower the conductivity, so the tally of signs says little here."], "members": [{"member": "a charge of +3", "r²SCAN": 67.5, "HSE06": 69.3, "PBEsol": 68.3}, {"member": "a charge of +2", "note": "It's rough in r²SCAN, for a reason that its own record gives.", "r²SCAN": 72.8}, {"member": "a charge of 0", "r²SCAN": 66.7, "HSE06": 68.5, "PBEsol": 67.6}], "agreement": {"margin": 1.0, "all methods": {"on_each_member's_sign": {"agree": 2, "disagree": 0}, "on_each_pair's_order": {"agree": 0, "disagree": 0, "too_close_to_tell": 1}}, "HSE06 against r²SCAN": {"on_each_member's_sign": {"agree": 2, "disagree": 0}, "on_each_pair's_order": {"agree": 0, "disagree": 0, "too_close_to_tell": 1}, "mean_difference": 1.8, "mean_absolute_difference_as_percent_of_the_mean_size": 2.7, "mean_absolute_difference_in_changes_between_members_as_percent_of_their_mean_size": null}, "PBEsol against r²SCAN": {"on_each_member's_sign": {"agree": 2, "disagree": 0}, "on_each_pair's_order": {"agree": 0, "disagree": 0, "too_close_to_tell": 1}, "mean_difference": 0.85, "mean_absolute_difference_as_percent_of_the_mean_size": 1.3, "mean_absolute_difference_in_changes_between_members_as_percent_of_their_mean_size": null}}}, {"quantity": "the guest's mean stiffness against being moved alone, as a change in per cent from that of the atom that it replaces", "methods_and_checks": ["Each value is from VASP's force constants in that method, our T-matrix for one defect, and phono3py's Boltzmann equation, with our own sum over the three lowest branches. HSE06 and PBEsol take part of their force constants from r²SCAN, so the three aren't independent. Scattering by free carriers is left out, and for dopants that give them the measured added resistivity is typically four times r²SCAN's. For other impurities r²SCAN's is typically off by a factor of 1.6, either way. Both missed our pass mark of 1.5."], "members": [{"member": "a charge of +3", "r²SCAN": -29.0, "HSE06": -33.0, "PBEsol": -31.0}, {"member": "a charge of +2", "note": "It's rough in r²SCAN, for a reason that its own record gives.", "r²SCAN": -21.0}, {"member": "a charge of 0", "r²SCAN": 8.0, "HSE06": 5.0, "PBEsol": 2.0}], "agreement": {"margin": 2.0, "all methods": {"on_each_member's_sign": {"agree": 1, "disagree": 0, "too_close_to_tell": 1}, "on_each_pair's_order": {"agree": 1, "disagree": 0}}, "HSE06 against r²SCAN": {"on_each_member's_sign": {"agree": 2, "disagree": 0}, "on_each_pair's_order": {"agree": 1, "disagree": 0}, "mean_difference": -3.5, "mean_absolute_difference_as_percent_of_the_mean_size": 18.9, "mean_absolute_difference_in_changes_between_members_as_percent_of_their_mean_size": 2.7}, "PBEsol against r²SCAN": {"on_each_member's_sign": {"agree": 1, "disagree": 0, "too_close_to_tell": 1}, "on_each_pair's_order": {"agree": 1, "disagree": 0}, "mean_difference": -4.0, "mean_absolute_difference_as_percent_of_the_mean_size": 21.6, "mean_absolute_difference_in_changes_between_members_as_percent_of_their_mean_size": 10.8}}}]}